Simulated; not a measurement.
{"formula": "Li2S", "space_group": "Pnma", "property": "lattice thermal conductivity", "of": {"temperature_K": 600}, "method": {"name": "the phonons' Boltzmann equation with three-phonon, four-phonon and isotope scattering, and wave-like tunnelling between branches, on forces from r²SCAN", "program": "The DFT code, phono3py 4.13 and FourPhonon 1.3, with our own scripts for the force constants", "known_error": "In our tests near 300 K, some in PBEsol, crystals that were too anharmonic for this method or had imaginary modes came out at 0.3 to 4 times the measured value."}, "notes": ["An element's sites are numbered in the order in which the structure lists them.", "Wavevectors q are in the reciprocal axes of the conventional cell.", "The remaining notes are on the crystal's structure and ground state.", "A real form can lie above another if it is made at high pressure or temperature. DFT can also misrank two forms, as r²SCAN puts rutile above anatase, and hcp Co above bcc.", "The gap in r²SCAN is typically 20 to 30% too narrow, by our tests."], "caution": "Some of these results are doubtful; see the notes after them.", "values": {"conductivity_W_per_m_K": null}, "structure": {"cell": {"a": 6.292, "b": 3.802, "c": 7.223}, "sites": [["Li", "4c", 0.0205, 0.25, 0.1647], ["Li", "4c", 0.1409, 0.25, 0.5724], ["S", "4c", 0.255, 0.25, 0.8907]], "relaxed_in": "r²SCAN", "starting_structure": "a calculated one from the Materials Project"}, "ground_state": {"method": "r²SCAN", "program": "dft", "energy_above_hull_meV_per_atom": 60, "magnetic_order": "none"}, "notes_on_the_results": {"notes": ["The conductivity isn't settled, since in displacements as large as thermal motion's at 600 K the cubic forces are 31.2% of the harmonic ones, and we trust force constants of the lattice at rest only up to 30%. The fitted force constants give no imaginary phonon.", "Its phonons' widths are on average 19.9% of their frequencies, counting none as over 100%, where we trust this perturbation theory only up to 8%. Without four-phonon scattering, whose calculated rates are unsure once they are so high, the mean width would be 8.8%. The solution itself came to 1.16 W/(m K), as a mean over directions. That and the figures below may be far off, and count as no values. In our tests, crystals that were too anharmonic mostly came out at 0.4 to 0.9 times their measured conductivities, but CuI at 4 times. The force constants were fitted to the forces in 118 randomly displaced supercells, with Born charges found by perturbation theory with r²SCAN.", "By direction, the solution came to 1.17 W/(m K) along a, 1.17 along b and 1.14 along c.", "The heat capacity is 2.75 MJ/(m³ K). In displacements as large as classical thermal motion's, the cubic forces are 31% of the harmonic ones. The strongest bonds set that figure, which says little of a loosely held atom. Over all the modes, most of which carry little heat, the phonons' widths are on average 19.9% of their frequencies, and would be 8.8% without four-phonon scattering. Four-phonon collisions make 37% of the scattering of those that carry the heat.", "Half of the heat is carried by phonons below 74 cm⁻¹, and nine tenths below 268, in a spectrum that reaches 498. Half is carried by free paths of over 2.3 nm, in modes that hold 0.85% of the heat capacity. Half is carried by phonons that are faster than 3.8 km/s, and half by those that live longer than 0.57 ps. These medians follow whichever modes still carry the heat, so more scattering can raise them.", "By frequency, in steps of 50 cm⁻¹ from zero, the shares of the heat are 25, 39, 14, 6, 4, 2, 2 and 3%, with 4% above 400. By branch, counted from the lowest at each wavevector, the first 6 carry 17, 29, 24, 6, 2 and 1%, and the other 30 together 22%.", "These are the 8 modes with the largest shares of the heat on this mesh of 637 wavevectors, each with its number of equivalent wavevectors, its frequency, speed and lifetime, and their joint share: branch 3 at q = (1/7, 0, 0), ×2, 55 cm⁻¹, 7.1 km/s, 2.5 ps, 3.6%; branch 3 at q = (1/7, 0, 1/7), ×4, 69 cm⁻¹, 6.5 km/s, 1.8 ps, 3.5%; branch 3 at q = (0, 0, 1/7), ×2, 45 cm⁻¹, 6.7 km/s, 3.1 ps, 3.4%; branch 2 at q = (0, 1/13, 1/7), ×4, 41 cm⁻¹, 4.3 km/s, 4.0 ps, 3.1%; branch 2 at q = (1/7, 1/13, 0), ×4, 47 cm⁻¹, 4.4 km/s, 3.2 ps, 2.8%; branch 2 at q = (1/7, 1/13, 1/7), ×8, 51 cm⁻¹, 4.5 km/s, 1.7 ps, 2.7%; branch 3 at q = (0, 1/13, 0), ×2, 46 cm⁻¹, 6.7 km/s, 2.4 ps, 2.6%; branch 2 at q = (0, 0, 1/7), ×2, 28 cm⁻¹, 4.2 km/s, 5.1 ps, 2.2%. The modes nearest Γ also stand for the longer waves that the mesh misses, so their shares, and those of the lowest frequencies, depend on the mesh. The four-phonon rates are sampled at random, so the lifetime and share of a mode that is scattered mostly that way can be far off.", "It would be 39% higher without four-phonon scattering, the same with one isotope of each element, and the same by relaxation times, which treat every collision as resisting the flow. Tunnelling between modes gives 54% of it, or 0.63 W/(m K), which is left out of the shares of the heat above. Our own correction for the longest sound waves, which phono3py's mesh samples poorly, gives 7% of the conductivity. In grains of 100 nm, whose walls scatter every phonon, it is 1.13 W/(m K), or 97% as much. That includes 0.63 W/(m K) of tunnelling, which was calculated again with the walls' scattering added to the modes' widths. Of the heat in those grains, tunnelling aside, half is carried below 77 cm⁻¹ and nine tenths below 300, and the lowest three branches carry 67%. With tunnelling, the conductivity within such a grain is 1.13 W/(m K) along a, 1.14 along b and 1.11 along c. Tunnelling isn't calculated again for the mean values without four-phonon scattering and with one isotope of each element, but is held at 0.63 W/(m K).", "By the fitted force constants, the lowest optical mode at Γ is 82 cm⁻¹, moving the atoms mostly along b, with 74% of its kinetic energy on S and 26% on Li (20% on Li1); and the lowest mode of the waves that double the cell, at q = (0, 0, 1/2), is 47 cm⁻¹, moving the atoms mostly along b, with 69% of its kinetic energy on S and 31% on Li (20% on Li1 and 11% on Li2). A mode can be low because its atoms are heavy, so these shares needn't show which atom is held most loosely.", "At 600 K its phonons are strongly damped. Heat then also shifts their frequencies, which is left out, and can change the value by a third or more.", "A separate calculation of its harmonic spectrum, by frozen waves, found no imaginary mode at its own wavevectors.", "The remaining notes are on the crystal's structure and ground state.", "The crystal lies 60 meV per atom above another structure of this formula, a measured one (COD 1539542) in space group Fm-3m."]}, "run_times": {"this_property": ["Drawing of randomly displaced supercells: 1 s on 4 vCPUs (AMD EPYC).", "r²SCAN single point, 98 runs: from 3 s (48 atoms, 12 k-points) to 19 s (60 atoms, 12 k-points) on 16 vCPUs, summing to 13 min.", "r²SCAN single point, 24 runs: from 12 s (36 atoms, 12 k-points) to 32 s (48 atoms, 2×2×2 k-mesh) on 4 vCPUs (Intel Xeon), summing to 8.6 min.", "r²SCAN DFPT permittivity and Born charges with their ground state (12 atoms, 54 k-points, further k-points of its own for the field's response): 11 s on 16 vCPUs (Intel Xeon).", "phono3py and FourPhonon, phonon Boltzmann transport with three-phonon scattering and randomly sampled four-phonon processes, after a fit of force constants to given forces (12 atoms, 637 three-phonon q-points): 2.5 min on 16 vCPUs (Intel Xeon).", "Together these used 4.9 vCPU-hours."]}}